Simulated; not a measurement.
{"material": "a partly or wholly ordered cell of Zr₆₇Y₃₃", "nominal_atomic_percent": {"Y": 33.0, "Zr": 67.0}, "how_its_cells_were_made": "The learned potential PET-MAD-S 1.6 cooled 6 melts of about 100 atoms (starting temperature 1700 to 2000 K) at 14 to 46 K/ps, with its pressure corrected to DFT's, to 45% of their starting temperature, and then to 300 K in a few ps. VASP, in r²SCAN at one k-point, without spin, then relaxed each glass's atoms and volume at 0 K. So fast a quench leaves more disorder than a real glass has, and the composition may really crystallise or unmix.", "caution": "Some of these results are doubtful; see the notes after them.", "cell": "Number 5 of 6.", "atoms_in_the_cell": {"Y": 32, "Zr": 65}, "structure": {"method": "A learned potential's quench, relaxed in r²SCAN by VASP.", "cubic_cell_side_angstrom": 13.673, "positions_angstrom": {"Y": [[8.4, 10.58, 1.02], [12.25, 7.72, 5.08], [6.82, 4.73, 4.02], [5.12, 2.01, 5.41], [3.28, 4.83, 4.42], [3.02, 0.55, 3.02], [10.22, 1.79, 12.37], [9.16, 1.27, 6.88], [7.25, 4.11, 7.43], [13.59, 4.78, 5.56], [10.96, 3.86, 9.18], [12.54, 1.84, 7.05], [1.67, 10.25, 11.93], [8.02, 12.04, 5.52], [12.51, 11.07, 10.06], [11.98, 12.27, 6.55], [10.29, 7.7, 0.68], [5.0, 6.81, 6.85], [6.59, 10.34, 8.17], [8.96, 6.64, 9.13], [7.9, 7.82, 5.86], [0.93, 11.96, 1.28], [6.11, 0.1, 8.07], [10.43, 9.22, 7.53], [2.98, 11.69, 8.94], [8.6, 9.8, 10.88], [0.56, 9.63, 7.41], [10.86, 3.04, 4.38], [11.5, 7.96, 10.97], [10.05, 9.86, 3.85], [7.09, 7.42, 12.75], [9.91, 5.03, 12.35]], "Zr": [[10.11, 12.13, 12.35], [2.04, 5.27, 13.03], [7.93, 13.2, 10.79], [2.99, 1.21, 8.55], [9.57, 6.25, 3.47], [1.0, 1.51, 0.29], [8.34, 2.28, 9.79], [11.98, 5.38, 2.47], [6.96, 2.22, 12.58], [1.62, 8.25, 4.54], [1.88, 13.42, 11.79], [4.85, 13.48, 11.04], [7.27, 7.71, 2.6], [8.82, 0.25, 1.26], [0.93, 3.76, 8.59], [5.34, 10.4, 11.44], [4.83, 4.55, 12.62], [10.26, 5.58, 6.41], [12.55, 6.52, 8.18], [1.87, 6.5, 7.39], [7.18, 5.0, 0.78], [11.09, 0.39, 9.86], [6.11, 10.06, 4.15], [13.6, 7.31, 13.31], [3.31, 3.45, 1.47], [0.43, 13.66, 9.0], [13.02, 8.77, 2.23], [0.98, 7.69, 10.21], [4.38, 7.97, 3.72], [9.49, 12.08, 8.55], [12.97, 4.07, 0.03], [6.96, 4.81, 10.71], [13.36, 0.36, 3.99], [7.98, 1.54, 3.97], [9.19, 3.45, 1.69], [11.74, 1.58, 1.57], [4.4, 6.25, 1.44], [5.95, 7.69, 9.89], [5.3, 2.64, 9.93], [3.42, 8.6, 9.19], [11.54, 12.13, 1.67], [12.26, 10.17, 13.29], [10.37, 13.51, 3.93], [13.45, 10.83, 4.2], [3.66, 3.94, 7.42], [3.84, 11.8, 0.15], [13.34, 5.25, 10.94], [1.14, 6.12, 2.33], [3.77, 7.74, 12.21], [6.55, 12.72, 13.33], [13.3, 2.19, 11.07], [6.21, 2.2, 1.95], [6.24, 12.69, 2.62], [3.49, 5.49, 9.95], [1.74, 12.61, 5.94], [12.65, 13.24, 12.59], [5.28, 9.34, 1.05], [3.79, 9.91, 6.28], [4.14, 1.16, 13.56], [2.3, 8.7, 1.31], [4.8, 12.57, 5.3], [3.13, 10.83, 3.5], [0.4, 3.19, 2.84], [2.53, 2.75, 11.38], [1.81, 2.11, 5.77]]}}, "density": {"method": "The volume that VASP's r²SCAN gave after the learned potential's quench.", "known_error": "Against 31 measured amorphous metals it was 3% high on average, and its root-mean-square error in a change was 9%.", "g_per_cm3": 5.7}, "resistivity": {"method": "Calculated by the Kubo–Greenwood formula, in r²SCAN without spin, by our plane-wave PAW DFT code, at 500 eV on a shifted 3×3×3 mesh. The formula's delta function is broadened to a half-width of 0.1 eV at 1/e of its height. The conductivity is averaged over the axes. The structure is VASP's relaxed one, with no thermal motion, so the temperature enters only by the Fermi function. Spin–orbit coupling, localisation beyond the cell, and a real sample's impurities, voids and surfaces are left out.", "known_error": "It narrowly missed our bar on 93 measured amorphous metals with under 40% of Mn, Fe and Co. It was about 10% low on average, and the root-mean-square error of the logarithm was 26% (32% among films), against 53% for one constant. By a split made afterwards, the 71 that are based on transition metals give 21% against 28%, with 83% of clearly different pairs in the right order, where our bar is 85%. All ten that measure over 300 µΩ cm came out at 0.4 to 0.7 of that. Only one of the 93 held nitrogen, and none was a boride or phosphide of an early transition metal.", "cautions": ["Some of these results are doubtful; see the notes after them."], "at_300_k_microohm_cm": 197.0, "at_other_broadenings_microohm_cm": {"0.05 eV": 201.0, "0.2 eV": 187.0, "0.4 eV": 175.0}, "notes_on_the_results": {"cautions": ["In this cell, the program found no broadening at which the conductivity is level at 300 K.", "Among the checked alloys that were calculated at 100 to 200 µΩ cm, one constant did as well as this method (22%), so a small difference from another such alloy may not be real."]}}, "density_of_states": {"method": "Our sums over the same levels, in r²SCAN without spin, by our plane-wave PAW DFT code, each broadened by exp(−x²/s²) with s = 0.15 eV, and counting both spins.", "known_error": "It wasn't checked against measurements. A measured Sommerfeld coefficient is larger than the bare one, by the electrons' coupling to vibrations and spins.", "at_the_fermi_level_per_ev_and_atom": 1.1}, "notes_on_the_results": {"caution": ["This cell is ordered, wholly or in part, by the strength of its Bragg reflections. So its values needn't be a glass's, and the glass's means leave it out."]}, "run_times": ["r²SCAN ground state and Kubo–Greenwood sums in our DFT code (97 atoms): 467 s on 16 vCPUs (AMD EPYC)."]}